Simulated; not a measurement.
{"series": "Knocking Si, kicked with any ligands of its own, off bare α-quartz SiO₂(0001), closed by siloxane bridges, along the normal, after a modification (added HF)", "what_changes": "the coverage, and with it the site", "about": "These values are gathered from the members' own records, and the series may have further members that aren't given here. A pair of members is compared in the methods that have both. The methods disagree on it if two put it in opposite orders, each by more than any stated margin, and it's otherwise too close to tell if one is within that margin. Signs are counted likewise. A percentage is null where the mean size is within the margin. Agreement between methods doesn't show that they're right.", "quantities": [{"quantity": "the least kick that takes it off, in eV", "methods_and_checks": ["Molecular dynamics in r²SCAN in VASP, on few k-points, with each threshold found to within 3%. Where surfaces are compared, each has one site, chosen for its few bonds to the host, and beside a foreign atom if any is. It needn't be the easiest site. A group's atoms all get the same velocity, and the threshold for a recoil of just one of them could be quite different. A sample was searched again in other functionals. Three thresholds in r²SCAN were checked against electron-beam damage. A threshold's largest part is the energy to free an atom, which was checked by 24 elements' cohesive energies, without zero-point or spin–orbit terms. In r²SCAN those are a mean of 0.36 eV (6%) off, and the differences between elements 0.51 eV (25%), of which 94% have the right sign. The three thresholds meet the marks that were set beforehand, and those differences miss theirs, of 20%. Neither check has a surface of this sort, so it's unchecked."], "members": [{"member": "none: Si from atom 63, with 4 bonds to O", "r²SCAN": 25.6}, {"member": "1 in the cell, or 0.7 per nm²: SiF from atom 118, with 3 bonds to O", "r²SCAN": 22.9}, {"member": "5 in the cell, or 3.5 per nm²: SiF(OH) from atom 74, with 2 bonds to O", "note": "SiFO(OH) leaves. Its own record lists doubts.", "r²SCAN": 19.6}, {"member": "7 in the cell, or 4.9 per nm²: SiF₂ from atom 124, with 2 bonds to O", "note": "SiF₂O leaves. Its own record lists doubts.", "r²SCAN": 17.3}, {"member": "10 in the cell, or 7.0 per nm²: SiF₂(OH) from atom 86, with 1 bond to O", "note": "The search was stopped unfinished, for want of computing time. A kick of 11.76 eV took the Si off, as SiF₂O(OH). One of 9.41 eV didn't. Its own record lists doubts."}]}, {"quantity": "the frozen removal energy, in eV", "methods_and_checks": ["In VASP, on few k-points. The energy to take the kicked atoms far away with every atom frozen, theirs and the slab's, as single points on the r²SCAN structure. The slab and the free atoms are each neutral, and each the lowest that a few starting spins led to. The other methods start from r²SCAN's electronic states, and only rVV10 has long-range dispersion. Nothing relaxes, so it's more than a desorption energy. It can't be measured."], "members": [{"member": "none: Si from atom 63, with 4 bonds to O", "r²SCAN": 20.8, "r²SCAN+rVV10": 20.95, "PBEsol": 21.22, "RPBE": 19.32, "HSE06": 20.78}, {"member": "1 in the cell, or 0.7 per nm²: SiF from atom 118, with 3 bonds to O", "r²SCAN": 15.99, "r²SCAN+rVV10": 16.15, "PBEsol": 16.14, "RPBE": 14.6, "HSE06": 15.88}, {"member": "5 in the cell, or 3.5 per nm²: SiF(OH) from atom 74, with 2 bonds to O", "note": "Its own record lists doubts.", "r²SCAN": 11.09, "r²SCAN+rVV10": 11.34, "PBEsol": 11.05, "RPBE": 9.74, "HSE06": 10.8}, {"member": "7 in the cell, or 4.9 per nm²: SiF₂ from atom 124, with 2 bonds to O", "note": "Its own record lists doubts.", "r²SCAN": 10.5, "r²SCAN+rVV10": 10.75, "PBEsol": 10.41, "RPBE": 9.2, "HSE06": 10.22}, {"member": "10 in the cell, or 7.0 per nm²: SiF₂(OH) from atom 86, with 1 bond to O", "note": "Its own record lists doubts.", "r²SCAN": 6.51, "r²SCAN+rVV10": 6.8, "PBEsol": 6.5, "RPBE": 5.49, "HSE06": 6.27}], "agreement": {"margin": 0.1, "all methods": {"on_each_member's_sign": {"agree": 5, "disagree": 0}, "on_each_pair's_order": {"agree": 10, "disagree": 0}}, "r²SCAN+rVV10 against r²SCAN": {"on_each_member's_sign": {"agree": 5, "disagree": 0}, "on_each_pair's_order": {"agree": 10, "disagree": 0}, "mean_difference": 0.22, "mean_absolute_difference_as_percent_of_the_mean_size": 1.7, "mean_absolute_difference_in_changes_between_members_as_percent_of_their_mean_size": 1.1}, "PBEsol against r²SCAN": {"on_each_member's_sign": {"agree": 5, "disagree": 0}, "on_each_pair's_order": {"agree": 10, "disagree": 0}, "mean_difference": 0.086, "mean_absolute_difference_as_percent_of_the_mean_size": 1.1, "mean_absolute_difference_in_changes_between_members_as_percent_of_their_mean_size": 3.6}, "RPBE against r²SCAN": {"on_each_member's_sign": {"agree": 5, "disagree": 0}, "on_each_pair's_order": {"agree": 10, "disagree": 0}, "mean_difference": -1.31, "mean_absolute_difference_as_percent_of_the_mean_size": 10.1, "mean_absolute_difference_in_changes_between_members_as_percent_of_their_mean_size": 3.0}, "HSE06 against r²SCAN": {"on_each_member's_sign": {"agree": 5, "disagree": 0}, "on_each_pair's_order": {"agree": 10, "disagree": 0}, "mean_difference": -0.188, "mean_absolute_difference_as_percent_of_the_mean_size": 1.4, "mean_absolute_difference_in_changes_between_members_as_percent_of_their_mean_size": 2.1}}}]}